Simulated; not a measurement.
{"step": "cyclo[C(CH2CH3)CH2CH2CH2CH]* → cyclo[C(CH2CH3)CH2CH2CHCH]* + H*", "face": "Ir(211)", "about": "Part of a network of reactions for the thermal atomic layer deposition of Ir on itself. The slab was cut from the crystal at rev-vdW-DF2's lattice (a = 3.859 Å), and is 8.5 Å thick, with its lowest 50% of atoms held. It has (111) terraces three atoms wide, between (100) steps. In rev-vdW-DF2's tests of this slab with Cl, CO and an adatom, a finer k-mesh than the energies' moved an energy of adsorption by up to 0.008 eV (0.4%), a wider cell (where the site was the same) by 0.009 eV (0.5%), and more held layers by 0.02 eV (1.2%), where the percentages are of those energies' mean size.", "method": "Plane-wave PAW DFT in our DFT code. rev-vdW-DF2 made the structures and vibrations, from starts that learned potentials proposed, and r²SCAN+rVV10, optB88-vdW and RPBE are single points on those structures. optB88-vdW is close kin to rev-vdW-DF2, so their agreement shows little, and RPBE has no dispersion, so it binds large fragments too weakly. A star marks what is adsorbed. Each fragment is alone in its cell on a clean face, where a film that grows is crowded and rough. Energies are electronic, with no zero-point energy unless they say so. The slab is Ir72, with its lowest 36 atoms held, in a cell of 1.09 nm² by 27.5 Å, with a dipole correction. Its k-mesh is 2×2 shifted for structures and 3×3 shifted for energies, which are extrapolated from a Gaussian smearing of 0.2 eV. Each energy had a search for lower electronic states. rev-vdW-DF2's also tested for a magnet, and the other methods have spin only where it found one. Wavenumbers are with the slab held still, so by the reduced mass the stretch of a bond to one of its atoms is too low, by up to about half where that atom is much the lighter. Reactants and products are each at their lowest found, and apart, from runs that aren't among those timed here. Free molecules and solids were relaxed in rev-vdW-DF2 too, in cells and meshes of their own, and each method has one cutoff for them and the slab. Atoms count as bonded within 1.22 times the sum of their covalent radii plus 0.1 Å, and hollows of different stacking aren't told apart.", "search": "The learned potential PET-MAD began 18 scans and 40 guesses with the bonds half made, and refined the lowest, which it also tried at 24 other places. Another learned potential climbed from 32 copies of the lowest tops. DFT tried 4 of the lowest paths, and a lower one may exist. Moves between sites and conformers are taken to be faster than the step. One calculator jumped between all these structures, which is the likely cause of any warning on its trajectory's energy.", "known_errors": ["Against 15 barriers of small molecules on Ru, Rh, Ir and NiAl, derived from measurements (three are those of functionals that match molecular beams, one of them RPBE), the mean absolute error was 0.41 eV (46% of the mean size) in rev-vdW-DF2, 0.50 (55%) in r²SCAN+rVV10, 0.35 (39%) in optB88-vdW and 0.16 (18%) in RPBE. On average rev-vdW-DF2 put the 7 from the gas 0.56 eV (77%) too low, the 5 splittings on the surface 0.29 eV (31%) too low and the 3 recombinations 0.28 eV (22%) too high. In rev-vdW-DF2, 29 differences between them of over 0.2 eV (0.87 on average) were 58% off, and 86% had the right sign. So rev-vdW-DF2 missed our pass mark (0.2 eV and 25%, with differences under 50% off and 85% right in sign). RPBE met it. Trends between faces are barely tested. No measured case had a halogen, a precursor or a large ligand, or was on Mo or a silicide.", "A random 162 steps were searched again on PET-MAD alone, about three times as hard and from another seed. In rev-vdW-DF2 its top was over 0.1 eV lower (about 14% of a typical barrier) in 24, and that much higher in 11. Only 10 of the lower ones were converged saddles that lead to the products, and those were at most 0.5 eV lower.", "As a test of the program alone, VASP made r²SCAN+rVV10 single points on the same structures for 1099 steps of smaller fragments without spin. Its barriers differed from our DFT code's by a mean 0.004 eV (0.6% of their mean size), and by at most 0.03."], "outcome": "The top is a saddle that was converged on DFT's forces, with a negative curvature along its mode. DFT relaxations from its two sides gave the structures before and after it. Those could stop at 0.05 eV/Å, so either may be a shelf and no true minimum.", "top_above_the_reactants_eV": {"rev-vdW-DF2": 0.26, "r²SCAN+rVV10": 0.24, "optB88-vdW": 0.33, "RPBE": 0.32, "range": "0.09 eV, 31% of their mean size (0.09 eV without RPBE)"}, "top_above_the_free_molecule_eV": {"rev-vdW-DF2": -2.09, "r²SCAN+rVV10": -2.54, "optB88-vdW": -1.98, "RPBE": -0.46, "range": "2.08 eV, 118% of their mean size (0.56 eV without RPBE)", "signs": "agree"}, "reaction_energy_eV": {"rev-vdW-DF2": -0.65, "r²SCAN+rVV10": -0.73, "optB88-vdW": -0.61, "RPBE": -0.59, "range": "0.14 eV, 22% of their mean size (0.12 eV without RPBE)", "signs": "agree"}, "rates": {"about": "By transition-state theory, at kT/h over the highest in free energy of the top and the two sides, with no tunnelling, diffusion or count of equivalent paths. Where two fragments meet, a constant is per site, and is to be multiplied by both coverages. The adsorbate's atoms vibrate harmonically on a rigid slab, with imaginary modes and those under 50 cm⁻¹ raised to that, which understates the entropy of what is loosely bound.", "°C": [200, 300, 400], "forward": {"rev-vdW-DF2_zero_point_change_to_the_top_eV": -0.12, "rev-vdW-DF2_prefactor_over_the_top_at_300_°C_per_s": "6.6e+12", "log10_rate_constant_per_s": {"rev-vdW-DF2": [11.2, 11.5, 11.8], "r²SCAN+rVV10": [11.4, 11.7, 12.0], "optB88-vdW": [10.5, 10.9, 11.3], "RPBE": [10.6, 11.0, 11.3], "range": [0.9, 0.8, 0.7], "range_without_RPBE": [0.9, 0.8, 0.7]}}, "backward": {"rev-vdW-DF2_zero_point_change_to_the_top_eV": 0.0, "rev-vdW-DF2_prefactor_over_the_top_at_300_°C_per_s": "7.4e+12", "log10_rate_constant_per_s": {"rev-vdW-DF2": [3.1, 4.8, 6.0], "r²SCAN+rVV10": [2.5, 4.3, 5.6], "optB88-vdW": [2.8, 4.6, 5.9], "RPBE": [3.1, 4.8, 6.1], "range": [0.6, 0.5, 0.5], "range_without_RPBE": [0.6, 0.5, 0.4]}}, "from_the_gas": {"about": "Of an ideal gas that is trapped at every collision, and then either leaves or takes this step, on 15 sites a nm².", "collisions_per_site_and_s_at_10_Pa": [8200.0, 7500.0, 6900.0], "log10_chance_per_collision": {"rev-vdW-DF2": [0.0, 0.0, 0.0], "r²SCAN+rVV10": [0.0, 0.0, 0.0], "optB88-vdW": [0.0, 0.0, 0.0], "RPBE": [-0.1, -0.4, -1.0], "range": [0.1, 0.4, 1.0], "range_without_RPBE": [0.0, 0.0, 0.0]}}}, "in_rev-vdW-DF2": {"apart": {"cyclo[C(CH2CH3)CH2CH2CH2CH]*": "C to 1 Ir; C to 2 Ir; H to 1 Ir", "cyclo[C(CH2CH3)CH2CH2CHCH]*": "C to 1 Ir (×3)", "H*": "H to 2 Ir"}, "along_the_path": {"before": {"eV_against_the_top_on_the_structures_mesh": -0.1, "parting_C11–H12_Å": 1.16, "bonded": "C to 1 Ir (×2); C to 2 Ir"}, "top": {"eV_against_the_top_on_the_structures_mesh": 0.0, "parting_C11–H12_Å": 1.45, "bonded": "C to 1 Ir (×3); H to 1 Ir"}, "after": {"eV_against_the_top_on_the_structures_mesh": -0.67, "parting_C11–H12_Å": 2.49, "bonded": "C to 1 Ir (×3); H to 2 Ir"}}, "at_the_top": {"bonds_to_the_slab_Å": {"C8–Ir(s)": [2.12], "C9–Ir(s)": [2.21], "C11–Ir(s)": [2.27], "H12–Ir(s)": [1.71]}, "own_bonds_Å": {"C1–C5": 1.52, "C5–C8": 1.53, "C8–C9": 1.49, "C9–C11": 1.46, "C11–C14": 1.53, "C8–C17": 1.55, "C14–C17": 1.54}, "bader_charge_e": 0.03, "bader_charges_e": {"C1": 0.02, "C5": 0.05, "C8": -0.09, "C9": -0.11, "C11": -0.09, "C14": 0.04, "C17": 0.03}, "work_function_eV": {"clean": 5.53, "with_it": 4.32}, "d_band_centre_of_the_bonded_atoms_when_clean_eV": -1.9, "largest_move_of_a_slab_atom_Å": 0.13, "wavenumbers_cm-1": "718i 46 74 85 121 170 195 204 218 292 347 377 454 487 591 608 696 732 782 821 880 903 919 962 971 1014 1021 1060 1085 1119 1145 1158 1186 1234 1244 1264 1273 1299 1319 1324 1360 1407 1417 1422 1433 1786 2566 2861 2893 2941 2949 2972 2989 2998 3017 3025 3050", "structure_Å": "C1 0.00 0.00 2.78; H2 0.07 1.03 3.17; H3 -0.61 -0.61 3.46; H4 -0.59 0.10 1.82; C5 1.37 -0.59 2.51; H6 1.96 -0.55 3.45; H7 1.92 0.04 1.78; C8 1.38 -2.04 2.04; C9 2.74 -2.61 1.81; H10 3.60 -1.94 1.73; C11 2.85 -3.95 2.37; H12 3.33 -4.97 1.45; H13 3.75 -4.16 2.96; C14 1.49 -4.36 2.94; H15 1.00 -5.11 2.29; H16 1.60 -4.82 3.93; C17 0.68 -3.04 2.99; H18 -0.38 -3.19 2.78; H19 0.75 -2.62 4.01; Ir(s) 0.72 -2.35 0.05; Ir(s) 2.93 -4.01 0.10"}}, "notes": ["No barrier was sought between the gas and its adsorbed state."], "run_times": ["a search for a fragment's poses with the learned potential PET-MAD (91 atoms): 847 s on 16 vCPUs (Intel Xeon).", "a search for a step's saddles with the learned potential PET-MAD (91 atoms): 1,615 s on 16 vCPUs (Intel Xeon).", "rev-vdW-DF2 search for a saddle and its ends in our DFT code, with the learned potential PET-MAD choosing the steps, 2 runs (91 atoms): 1,820 to 2,529 s each on 16 vCPUs (Intel Xeon).", "rev-vdW-DF2 relaxation of a slab in our DFT code (72 atoms): 37 s on 16 vCPUs (AMD EPYC).", "rev-vdW-DF2 single point on a slab in our DFT code, with a search for lower electronic states, 3 runs (72 to 91 atoms): 43 to 546 s each on 16 vCPUs (AMD EPYC).", "r²SCAN+rVV10 single point on a slab in our DFT code, with a search for lower electronic states, 2 runs (72 to 91 atoms): 224 to 302 s each on 16 vCPUs (AMD EPYC, Intel Xeon).", "optB88-vdW single point on a slab in our DFT code, with a search for lower electronic states, 2 runs (72 to 91 atoms): 76 to 142 s each on 16 vCPUs (AMD EPYC, Intel Xeon).", "RPBE single point on a slab in our DFT code, with a search for lower electronic states, 2 runs (72 to 91 atoms): 53 to 111 s each on 16 vCPUs (AMD EPYC, Intel Xeon).", "searches for saddles and their ends with a learned potential, and not DFT (91 atoms): 19 s on one shared H100.", "rev-vdW-DF2 force constants of an adsorbate by finite differences in our DFT code, 4 runs (91 atoms): 655 to 1,470 s each on 16 vCPUs (AMD EPYC, Intel Xeon)."]}